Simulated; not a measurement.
{"property": "adsorption energy", "adsorbate": "F", "adsorbate_name": "fluorine atom", "adsorbate_formula": "F", "surface": "bare Ir(111)", "series": ["Adsorption of single atoms on bare Ir(111), changing the element", "Adsorption of the radicals CH3, NH2, OH and F on bare Ir(111), changing the element", "Adsorption of F on the close-packed faces of bare metals, changing the metal"], "definition": "The energy of the slab with one adsorbate, less those of the relaxed clean slab and the free adsorbate, so that a negative one means binding. It has no zero-point, thermal or spin–orbit term.", "method": "Plane-wave PAW DFT, with a dipole correction and Gaussian smearing of 0.2 eV, extrapolated to none. r²SCAN+rVV10 relaxed the slabs at a cutoff of 570 eV with a shifted 2×2 mesh, and their energies are single points with a shifted 3×3 mesh. rev-vdW-DF2, vdW-DF2 and RPBE each relaxed the lowest structure and its references again, with no search of its own (so a looser form may be lower in it) and with the slab scaled to its own lattice, at 510 eV (570 for vdW-DF2). The free adsorbate is in a box, at Γ with 0.01 eV of smearing. The DFT code's cutoffs are the middle of a smooth edge, and its single points have its search for lower electronic states. The slab's runs have no spin, and that with the adsorbate was tested for a magnetic state.", "slab": "The slab was cut from the bulk crystal, with 4 atomic layers. The lowest 2 are held at the bulk's places. Its cell has 64 Ir, and one adsorbate on one side, which is 0.98 per nm².", "search": "The learned potential PET-MAD with D3 and another learned potential proposed poses from 128 starts and 8 further moves. DFT took a few steps in 4 trials, and went on to relax 2. The search didn't look for reactions with the surface or for sites beneath it, which may lie lower. Starts were put in contact, so a barrier may lie between the gas and a structure here.", "known_errors": "Against 21 measured energies of atoms, CH₃, CO and NO on late transition metals, most at a higher coverage than ours, r²SCAN+rVV10 failed our check. It missed them by 0.55 eV on average (23% of their mean), always binding too strongly, and changes between like cases by 0.14 eV (38%). The other methods' errors in the energies were 20% in rev-vdW-DF2, 8% in vdW-DF2 and 8% in RPBE. For CO and NO alone r²SCAN+rVV10's error was 51%, and it put CO on another site on 4 of 5 metals where it is measured on top. None of those adsorbates had F. Against the RPA on its own structures, on Cu, Ru, Mo and TiN, r²SCAN+rVV10 bound molecules more strongly by 0.42 eV on average (44%, in 38 cases), and atoms and radicals by 0.45 eV (12%, in 17). rev-vdW-DF2 did so by 21% and 13%. In 70 random cases, two searches that were at least as thorough as this one differed by over 0.05 eV in five (by up to 1.2 eV, or about 50%), and in a sixth only one of them found a minimum with the molecule whole. So a lower structure is missed in a few per cent or more. In 25 cases, 1.3 to 2 times the area moved the energy by 0.02 eV on average (1%), and 0.19 at most. On ten metallic faces two more held layers moved CO's and O's energies by 0.06 eV on average (2%), and by 0.13 at most. ", "adsorption_energy_eV": {"r²SCAN+rVV10": -3.44, "rev-vdW-DF2": -3.6, "vdW-DF2": -3.41, "RPBE": -3.18}, "agreement": "The 4 functionals agree on the sign. They span 0.42 eV, or 12% of r²SCAN+rVV10's value.", "the_same_from_half_of_F2_eV": {"r²SCAN+rVV10": -2.57, "rev-vdW-DF2": -2.42, "vdW-DF2": -2.5, "RPBE": -2.19}, "in_r²SCAN+rVV10": {"geometry": {"about": "A bond here is a distance within 0.4 Å of the sum of two covalent radii, or 0.3 Å with H.", "binding": "It is bonded to 1 Ir of the surface.", "bonds_to_the_surface": {"adsorbate F to surface Ir": {"ang": [1.94], "bond_index_ICOBI": [0.43]}}, "height_of_its_lowest_F_over_the_outermost_Ir_ang": 2.0, "largest_move_in_the_slab_but_for_H_ang": {"Ir": 0.06}, "shortest_distance_to_its_periodic_images_ang": 10.84}, "parts_of_the_energy_eV": {"straining_the_slab": 0.06, "joining_the_two_in_those_shapes": -3.5}, "rVV10's_term_within_the_whole_eV": -0.08, "bader_charges_e": {"net_on_the_adsorbate's_atoms": -0.59, "at_its_closest_bonds_before_and_after": {"surface Ir": [-0.07, 0.34]}}, "work_function_clean_and_covered_eV": [5.63, 5.97], "d_band_centre_of_the_clean_site_from_the_fermi_level_eV": {"Ir": -2.32}, "moments_muB": {"free_adsorbate": 1.0, "clean_slab": 0.0, "slab_with_the_adsorbate": 0.0, "of_which_on_the_adsorbate_by_hirshfeld": 0.0}, "vibrations": {"about": "Harmonic and unscaled. The slab is fixed. Modes against the surface are rough, and those under 100 cm⁻¹ aren't listed.", "adsorbed_per_cm": [519, 109, 105], "change_of_zero_point_energy_on_adsorption_eV": 0.05}, "other_relaxed_structures": [{"binding": "It is bonded to 2 Ir of the surface.", "closest_bonds": ["adsorbate F to surface Ir, 2.18 Å", "adsorbate F to surface Ir, 2.19 Å"], "energy_from_the_same_zero_eV": -3.19}], "structure": {"about": "In Å, from the slab's nearest atom, with z along the outward normal.", "cell_ang": [[10.844, 0.0, 0.0], [-5.422, 9.391, 0.0], [0.0, 0.0, 24.0]], "adsorbate": ["F -0.02 0.01 1.94"], "nearest_atoms_of_the_slab": ["Ir 0.00 0.00 0.00", "Ir -1.37 2.38 -0.06", "Ir -2.74 0.00 -0.06", "Ir 1.36 2.37 -0.07", "Ir -1.37 -2.36 -0.07", "Ir 2.74 0.00 -0.06", "Ir 1.37 -2.37 -0.06", "Ir -1.35 0.78 -2.20", "Ir 1.34 0.78 -2.20", "Ir 0.00 -1.55 -2.20"]}}, "as_the_other_functionals_relaxed_it": {"rev-vdW-DF2": {"lattice_longer_by_percent": 0.6, "bond_from_its_F_to_Ir_ang": 1.96}, "vdW-DF2": {"lattice_longer_by_percent": 4.0, "bond_from_its_F_to_Ir_ang": 2.0}, "RPBE": {"lattice_longer_by_percent": 1.4, "bond_from_its_F_to_Ir_ang": 1.98}}, "orbital_levels_from_the_vacuum_eV": {"about": "An empty level within 1.2 eV of the vacuum is left out.", "r²SCAN+rVV10": {"free_adsorbate": {"highest_filled": -10.74, "lowest_empty": -8.07}}}, "runs_below": "They are those on the slab with its adsorbate, and any that ran out of memory. The references' had like inputs, and are left out with their warnings. The first steps were stopped after six on purpose, which the DFT code can call a failure.", "run_times": ["relaxations with a learned potential, and not DFT (65 atoms): 3 s on one shared H100.", "search for poses with the learned potential PET-MAD-S 1.6.0 and D3 (65 atoms): 465 s on 16 vCPUs (AMD EPYC).", "r²SCAN+rVV10 first steps from several poses in the DFT code (65 atoms): 580 s on 8 vCPUs (AMD EPYC).", "r²SCAN+rVV10 forces at displaced structures, for vibrations, in the DFT code (65 atoms): 369 s on 8 vCPUs (AMD EPYC).", "r²SCAN+rVV10 single point (65 atoms): 729 s on 16 vCPUs (AMD EPYC).", "r²SCAN+rVV10 single point (65 atoms): 335 s on 8 vCPUs (AMD EPYC).", "rev-vdW-DF2 relaxation (65 atoms): 102 s on 8 vCPUs (AMD EPYC).", "rev-vdW-DF2 single point (65 atoms): 118 s on 8 vCPUs (AMD EPYC).", "vdW-DF2 relaxation (65 atoms): 145 s on 8 vCPUs (AMD EPYC).", "vdW-DF2 single point (65 atoms): 91 s on 8 vCPUs (AMD EPYC).", "RPBE relaxation (65 atoms): 79 s on 8 vCPUs (AMD EPYC).", "RPBE single point (65 atoms): 103 s on 8 vCPUs (AMD EPYC)."]}